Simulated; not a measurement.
{"formula": "C16H13ClO3S", "space_group": "P-1", "property": "electric field gradients and quadrupole couplings", "method": {"name": "r²SCAN+rVV10", "program": "dft", "known_error": "In our tests on 74 crystals, 83 quadrupole couplings of various elements lay typically 10% from the measured ones, and within 25% four times in five, though small ones can be far off."}, "notes": ["The gradients are for atoms at rest. Vzz is the tensor's principal value of largest size. A coupling is the size of eQVzz/h, for the isotope's tabulated quadrupole moment Q (Stone, IAEA, INDC(NDS)-0833, 2021). A site's number counts its element's sites in the structure's order.", "Our tests had no ²H. Where water or a CH₃, NH₃ or NH₄ group turns, a measured coupling is an average, and can be far smaller.", "The remaining notes are on the crystal's structure and ground state.", "In a crystal of molecules, the gap in r²SCAN+rVV10 was typically 35 to 45% narrower than by G₀W₀ in our tests."], "caution": "Some of these results are doubtful; see the notes after them.", "values": {"sites": {"C1": {"Vzz_1e21_V_per_m2": -3.64, "asymmetry": 0.25}, "C2": {"Vzz_1e21_V_per_m2": 1.24, "asymmetry": 0.46}, "C3": {"Vzz_1e21_V_per_m2": -3.56, "asymmetry": 0.88}, "C4": {"Vzz_1e21_V_per_m2": 1.3, "asymmetry": 0.14}, "C5": {"Vzz_1e21_V_per_m2": 2.47, "asymmetry": 0.29}, "C6": {"Vzz_1e21_V_per_m2": 1.85, "asymmetry": 0.88}, "C7": {"Vzz_1e21_V_per_m2": 2.54, "asymmetry": 0.05}, "C8": {"Vzz_1e21_V_per_m2": 2.18, "asymmetry": 0.29}, "C9": {"Vzz_1e21_V_per_m2": 2.73, "asymmetry": 0.26}, "C10": {"Vzz_1e21_V_per_m2": 2.91, "asymmetry": 0.25}, "C11": {"Vzz_1e21_V_per_m2": 3.36, "asymmetry": 0.12}, "C12": {"Vzz_1e21_V_per_m2": -2.12, "asymmetry": 0.38}, "C13": {"Vzz_1e21_V_per_m2": 2.52, "asymmetry": 0.26}, "C14": {"Vzz_1e21_V_per_m2": 0.71, "asymmetry": 0.11}, "C15": {"Vzz_1e21_V_per_m2": -3.53, "asymmetry": 0.65}, "C16": {"Vzz_1e21_V_per_m2": 2.9, "asymmetry": 0.21}, "H1": {"Vzz_1e21_V_per_m2": 2.79, "asymmetry": 0.04, "isotope": "2H", "quadrupole_coupling_size_MHz": 0.193, "highest_NQR_line_MHz": 0.147}, "H2": {"Vzz_1e21_V_per_m2": 2.74, "asymmetry": 0.04, "isotope": "2H", "quadrupole_coupling_size_MHz": 0.189, "highest_NQR_line_MHz": 0.144}, "H3": {"Vzz_1e21_V_per_m2": 2.89, "asymmetry": 0.06, "isotope": "2H", "quadrupole_coupling_size_MHz": 0.2, "highest_NQR_line_MHz": 0.153}, "H4": {"Vzz_1e21_V_per_m2": 2.9, "asymmetry": 0.06, "isotope": "2H", "quadrupole_coupling_size_MHz": 0.201, "highest_NQR_line_MHz": 0.153}, "H5": {"Vzz_1e21_V_per_m2": 2.73, "asymmetry": 0.04, "isotope": "2H", "quadrupole_coupling_size_MHz": 0.189, "highest_NQR_line_MHz": 0.144}, "H6": {"Vzz_1e21_V_per_m2": 2.86, "asymmetry": 0.06, "isotope": "2H", "quadrupole_coupling_size_MHz": 0.198, "highest_NQR_line_MHz": 0.151}, "H7": {"Vzz_1e21_V_per_m2": 2.91, "asymmetry": 0.06, "isotope": "2H", "quadrupole_coupling_size_MHz": 0.201, "highest_NQR_line_MHz": 0.154}, "H8": {"Vzz_1e21_V_per_m2": 2.9, "asymmetry": 0.06, "isotope": "2H", "quadrupole_coupling_size_MHz": 0.201, "highest_NQR_line_MHz": 0.153}, "H9": {"Vzz_1e21_V_per_m2": 2.86, "asymmetry": 0.07, "isotope": "2H", "quadrupole_coupling_size_MHz": 0.198, "highest_NQR_line_MHz": 0.151}, "H10": {"Vzz_1e21_V_per_m2": 2.8, "asymmetry": 0.04, "isotope": "2H", "quadrupole_coupling_size_MHz": 0.194, "highest_NQR_line_MHz": 0.147}, "H11": {"Vzz_1e21_V_per_m2": 2.8, "asymmetry": 0.03, "isotope": "2H", "quadrupole_coupling_size_MHz": 0.193, "highest_NQR_line_MHz": 0.147}, "H12": {"Vzz_1e21_V_per_m2": 2.75, "asymmetry": 0.02, "isotope": "2H", "quadrupole_coupling_size_MHz": 0.19, "highest_NQR_line_MHz": 0.144}, "H13": {"Vzz_1e21_V_per_m2": 2.87, "asymmetry": 0.07, "isotope": "2H", "quadrupole_coupling_size_MHz": 0.198, "highest_NQR_line_MHz": 0.152}, "O1": {"Vzz_1e21_V_per_m2": 14.0, "asymmetry": 0.29, "isotope": "17O", "quadrupole_coupling_size_MHz": 8.67, "highest_NQR_line_MHz": 2.56}, "O2": {"Vzz_1e21_V_per_m2": 12.0, "asymmetry": 0.18, "isotope": "17O", "quadrupole_coupling_size_MHz": 7.41, "highest_NQR_line_MHz": 2.21}, "O3": {"Vzz_1e21_V_per_m2": 11.7, "asymmetry": 0.26, "isotope": "17O", "quadrupole_coupling_size_MHz": 7.25, "highest_NQR_line_MHz": 2.15}, "S": {"Vzz_1e21_V_per_m2": 1.03, "asymmetry": 0.29, "isotope": "33S", "quadrupole_coupling_size_MHz": 1.72, "highest_NQR_line_MHz": 0.874}, "Cl": {"Vzz_1e21_V_per_m2": 35.1, "asymmetry": 0.11, "Vzz_axis": "towards a neighbouring C", "isotope": "35Cl", "quadrupole_coupling_size_MHz": 69.3, "highest_NQR_line_MHz": 34.7}}}, "structure": {"cell": {"a": 8.018, "b": 8.811, "c": 10.494, "alpha": 83.82, "beta": 81.89, "gamma": 71.44}, "sites": [["C", "2i", 0.0094, 0.3525, 0.3183], ["C", "2i", 0.0831, 0.6913, 0.5588], ["C", "2i", 0.0942, 0.5286, 0.1803], ["C", "2i", 0.1068, 0.2696, 0.2154], ["C", "2i", 0.1174, 0.6704, 0.1245], ["C", "2i", 0.1641, 0.3821, 0.1233], ["C", "2i", 0.2164, 0.6618, 0.0043], ["C", "2i", 0.2607, 0.3771, 0.0014], ["C", "2i", 0.2874, 0.518, 0.9419], ["C", "2i", 0.2898, 0.128, 0.6621], ["C", "2i", 0.3146, 0.0331, 0.7768], ["C", "2i", 0.3779, 0.9877, 0.2542], ["C", "2i", 0.3987, 0.8931, 0.3692], ["C", "2i", 0.3923, 0.5177, 0.8116], ["C", "2i", 0.4328, 0.1662, 0.5919], ["C", "2i", 0.4802, 0.9762, 0.8206], ["H", "2i", 0.0403, 0.8206, 0.5383], ["H", "2i", 0.058, 0.6317, 0.4808], ["H", "2i", 0.0619, 0.7821, 0.171], ["H", "2i", 0.1604, 0.1725, 0.6287], ["H", "2i", 0.2263, 0.6503, 0.5633], ["H", "2i", 0.2026, 0.006, 0.8331], ["H", "2i", 0.2374, 0.7708, 0.957], ["H", "2i", 0.2867, 0.8663, 0.4256], ["H", "2i", 0.3107, 0.2666, 0.9523], ["H", "2i", 0.354, 0.6367, 0.7616], ["H", "2i", 0.3736, 0.4318, 0.7516], ["H", "2i", 0.4659, 0.5155, 0.1795], ["H", "2i", 0.4978, 0.9048, 0.9112], ["O", "2i", -0.0009, 0.5101, 0.2978], ["O", "2i", 0.0462, 0.0008, 0.2946], ["O", "2i", 0.1803, 0.0367, 0.0682], ["S", "2i", 0.1637, 0.0648, 0.203], ["Cl", "2i", 0.4015, 0.2915, 0.4519]], "relaxed_in": "r²SCAN+rVV10", "starting_structure": "a measured one from the Crystallography Open Database"}, "ground_state": {"method": "r²SCAN+rVV10", "program": "dft", "energy_above_hull_meV_per_atom": 230, "magnetic_order": "none"}, "notes_on_the_results": {"notes": ["By Löwdin's projections, Cl's p orbital along the axis of Vzz holds 1.27 electrons, and the two across it 1.94 each on average. These counts move charge from anions to cations, so they compare only between sites with like neighbours, and to about 0.03 electron. In our tests such counts followed large changes of a gradient, but not always those of about 10%.", "Where the asymmetry is near 1, Vzz's sign and axis say little."]}, "run_times": {"this_property": ["r²SCAN+rVV10 single point with electric field gradients (68 atoms, 60 k-points): 46 s on 16 vCPUs (Intel Xeon).", "r²SCAN+rVV10 single point (68 atoms, 60 k-points): 69 s on 16 vCPUs (Intel Xeon).", "Together these used 31 vCPU-minutes."]}}